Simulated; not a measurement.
{"formula": "Na4SrSi3O9", "space_group": "R32", "property": "lattice thermal conductivity", "of": {"temperature_K": 300}, "method": {"name": "harmonic phonons by finite displacements in r²SCAN", "program": "Our DFT code for the forces and phonopy 4.13 for the interpolation, with our own scripts for the force constants and sums", "known_error": "In our tests of r²SCAN, 11 of 136 crystals with a measured structure had an imaginary mode, and in 7 crystals whose lowest mode was at 20i to 73i cm⁻¹, VASP's lay within 9 cm⁻¹ of it."}, "notes": ["Wavevectors q are in the reciprocal axes of the conventional cell. After ≡ comes the shortest equivalent one.", "The remaining notes are on the crystal's structure and ground state.", "The gap in r²SCAN is typically 20 to 30% too narrow, by our tests."], "values": {"conductivity_W_per_m_K": null}, "structure": {"cell": {"a": 10.779, "c": 6.557}, "sites": [["Na", "3a", 0, 0, 0], ["Na", "9e", 0.4802, 0, 0.5], ["Sr", "3b", 0, 0, 0.5], ["Si", "9d", 0.5339, 0, 0], ["O", "9e", 0.7404, 0, 0.5], ["O", "18f", 0.0634, 0.2022, 0.2309]], "relaxed_in": "r²SCAN", "starting_structure": "a calculated one from the Materials Project"}, "ground_state": {"method": "r²SCAN", "program": "our DFT code", "energy_above_hull_meV_per_atom": 36, "magnetic_order": "none"}, "notes_on_the_results": {"notes": ["No conductivity was calculated, since the Boltzmann equation needs every phonon to be real.", "There are imaginary modes at 4 of the 4 wavevectors that were calculated. The lowest calculated mode is 87i cm⁻¹ at q = (0, 1/2, 1) ≡ (1/2, 1/2, 0). It has 82% of its kinetic energy on O and 11% on Na. O moves furthest. So the crystal would distort at 0 K, unless zero-point motion prevents it. Heat can make such a structure stable, which harmonic phonons can't show."]}, "run_times": {"this_property": ["Our DFT code, r²SCAN single point, 23 runs (17 atoms, 4×4×4 k-mesh): 13 to 31 s each on 4 vCPUs, summing to 7.7 min.", "Our DFT code, r²SCAN single point, 63 runs (34 atoms, 32 k-points): 8 to 15 s each on 16 vCPUs (AMD EPYC), summing to 13 min.", "Our DFT code, r²SCAN DFPT permittivity and Born charges with their ground state (17 atoms, 54 k-points, further k-points of its own for the field's response): 15 s on 16 vCPUs (AMD EPYC).", "phonopy, phonon spectrum and thermal properties from given force constants (17 atoms): 4 s on 4 vCPUs (AMD EPYC).", "phonopy, phonon density of states from given force constants (17 atoms): 2 s on 4 vCPUs (AMD EPYC).", "Together these used 4.0 vCPU-hours."]}}